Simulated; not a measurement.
{"formula": "AgIn2Ga2", "space_group": "Ibam", "property": "Bader charges", "method": {"name": "r²SCAN, with Bader's analysis of the density", "program": "our DFT code", "known_error": "In our tests on over 100 crystals, our DFT code's and VASP's mean charges of an element differed by 0.01 e in the median, and by about 0.3 e at most, in perchlorates, where our DFT code's match a calculation with all the electrons."}, "notes": ["A Bader charge is not an oxidation state: in a salt it's usually smaller, and in an alloy it also counts how the atoms share the space.", "Our own script averages the atoms' charges, and gives any maximum of the density on a bond between two like atoms of a non-metal or metalloid to those atoms.", "Electrons between the atoms, as in an electride, count as an atom's unless the density has a maximum there."], "structure": {"cell": {"a": 6.537, "b": 11.583, "c": 5.837}, "sites": [["Ag", "4a", 0, 0, 0.25], ["In", "8j", 0.1779, 0.3729, 0], ["Ga", "8j", 0.2542, 0.1366, 0]], "relaxed_in": "r²SCAN", "starting_structure": "a calculated one from the Alexandria database"}, "values": {"mean_charges_e": {"Ag": -0.37, "In": 0.24, "Ga": -0.05}, "mean_basin_volumes_Å3": {"Ag": 20.0, "In": 24.2, "Ga": 21.1}}, "ground_state": {"method": "r²SCAN", "program": "our DFT code", "energy_above_hull_meV_per_atom": 86, "magnetic_order": "none"}, "run_times": {"this_property": ["Our DFT code, r²SCAN single point with Bader charges (10 atoms, 432 k-points): 49 s on 4 vCPUs (AMD EPYC)."]}}